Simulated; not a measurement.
{"formula": "La2Al3Ge4", "space_group": "Cmce", "property": "surface energy and work function", "of": {"face": "(0 1 0)", "terminations": ["Ge, with Al at 0.75 Å beneath it as cut", "La, with Ge at 1.13 Å beneath it as cut"]}, "method": {"name": "r²SCAN on a slab", "program": "dft", "known_error": "In our r²SCAN tests, work functions were 0.2 eV too low on average and up to 0.7 (37 faces of 16 crystals), and five elements' mean surface energies within 21% of measurement; compounds' are untested."}, "notes": ["The surface stress is rough: in our test on one face of a metal, it went from 0.8 to 1.9 N/m with the mesh and the thickness.", "The cut breaks 16.2 La–Ge (3.21 to 3.23 Å), 8.1 Al–Ge (2.52 to 2.88 Å), 8.1 La–Al (3.60 Å) and 4.0 La–La (3.69 Å) bonds per nm², for the two new faces together.", "The slab's two sides differ, so its energy and stress are their means, and any pair of numbers is in the order of the terminations.", "The slab is bare and stoichiometric. A learned potential (PET-OMat) chose its cut and starting positions, from which r²SCAN relaxed it, with its middle held. A reconstruction may have been missed, and no other thickness was tried."], "values": {"mean_surface_energy_J_per_m2": 1.05, "work_function_eV": [5.08, 2.05], "mean_tensile_surface_stress_averaged_over_directions_N_per_m": 1.8, "outer_atoms_move_out_from_slab_middle_A": [{"Ge": 0.18}, {"La": -0.21}]}, "structure": {"cell": {"a": 6.177, "b": 15.17, "c": 8.002}, "sites": [["La", "8f", 0, 0.1136, 0.4169], ["Al", "4a", 0, 0, 0], ["Al", "8e", 0.25, 0.2843, 0.25], ["Ge", "8e", 0.25, 0.4505, 0.25], ["Ge", "8f", 0, 0.1878, 0.053]], "relaxed_in": "r²SCAN", "starting_structure": "a calculated one from the Materials Project", "slab": {"atoms": 36, "thickness_A": 15.2, "surface_cell": {"a": 6.18, "b": 8.0, "gamma": 90.0}}}, "ground_state": {"method": "r²SCAN", "program": "dft", "energy_above_hull_meV_per_atom": 41, "magnetic_order": "none"}, "notes_on_the_results": {"notes": ["Another cut of this face gives 0.92 J/m²."]}, "run_times": {"this_property": ["The learned potential PET-OMat, first guess at the structure, which DFT may not use (18 atoms): 8 s on 4 vCPUs (AMD EPYC).", "The learned potential PET-OMat, screening and relaxations of candidate slabs, 3 runs (at most 112 atoms): from 70 s (1 face) to 5.0 min (14 faces) on 16 vCPUs, summing to 7.9 min.", "r²SCAN relaxation in a fixed cell, 5 runs (cell with vacuum): from 39 s (36 atoms, 30 k-points, 5 steps) to 2.5 min (90 atoms, 12 k-points, 6 steps) on 16 vCPUs (AMD EPYC), summing to 7.8 min.", "r²SCAN single point, 9 runs: from 24 s (18 atoms, 567 k-points) to 2.5 min (90 atoms, 24 k-points, cell with vacuum) on 16 vCPUs (AMD EPYC), summing to 11 min.", "Together these used 7.0 vCPU-hours.", "These runs were for 5 cuts of its faces together."]}}